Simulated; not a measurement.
{"formula": "La5As4Se", "space_group": "Immm", "property": "orbital make-up of the electronic states", "method": {"name": "r²SCAN+rVV10, with Löwdin's projections of the states", "program": "our DFT code", "known_error": "In our tests on 61 crystals, our DFT code and VASP agreed within 0.05 eV on a centre and 1 point on a share nine times in ten, but another choice of orbitals often changes a share by 10 to 60% of itself, and typically moves a centre by 0.1 eV, or by 0.3 for an early metal's d and 0.7 for a metal's p."}, "notes": ["Our DFT code projects the states on free atoms' orbitals, made orthogonal by Löwdin's method, and our own script averages over energy, so counts and shares are approximate.", "A shell's centre is the mean energy of the middle 80% of its filled states, over all its element's atoms, and its marks are the means around their 10% and 90% points. Its count includes its share of the bonds, so a formally empty shell has one too.", "Energies are from the Fermi level, and states are counted down to −12 eV, or −17 for La 5d, As 4s, As 4p and Se 4p. A shell may have gaps between its marks, so its centre is a mean and needn't be a level. Weight in a distant band can pull a mark far out, and the centre too.", "Densities of states are of both spins, and are converged to about 5%, except beside narrow peaks and in dips. Those at the Fermi level are averaged over about 0.1 eV, so beside a steep edge they take in its tail.", "The rest of the states lies in shells that aren't named, such as most elements' outer s, or in no orbital, as between the atoms. Most metals' empty p shells aren't projected on, so their neighbours' counts and shares take in part of that weight.", "The d shell of La is wide enough to take in part of the neighbours' states, so its weight in the filled states and at the Fermi level can be too high.", "The f shell of La is empty in the free atom, so its count is mixed in from other states, and its weight in the filled states and at the Fermi level depends much on the projection.", "These states are calculated without spin–orbit coupling, which would split Se 4p."], "structure": {"cell": {"a": 4.354, "b": 6.151, "c": 21.77}, "sites": [["La", "2a", 0, 0, 0], ["La", "4i", 0, 0, 0.1999], ["La", "4i", 0, 0, 0.3965], ["As", "4j", 0.5, 0, 0.0987], ["As", "4j", 0.5, 0, 0.3005], ["Se", "2d", 0.5, 0, 0.5]], "relaxed_in": "r²SCAN+rVV10", "starting_structure": "a calculated one from the Alexandria database"}, "values": {"filled_shells": {"La 5d": {"electrons_per_atom": 1.9, "centre_eV": null, "lower_mark_eV": null, "upper_mark_eV": -1.1}, "La 4f": {"electrons_per_atom": 0.2, "centre_eV": -2.07, "lower_mark_eV": -5.0, "upper_mark_eV": -0.9}, "As 4s": {"electrons_per_atom": 1.5, "centre_eV": -10.27, "lower_mark_eV": -10.6, "upper_mark_eV": -10.0}, "As 4p": {"electrons_per_atom": 3.8, "centre_eV": -2.3, "lower_mark_eV": -3.2, "upper_mark_eV": -1.6}, "Se 4p": {"electrons_per_atom": 4.5, "centre_eV": -4.05, "lower_mark_eV": -4.6, "upper_mark_eV": -3.0}}, "states_at_the_fermi_level_per_eV_per_atom": 0.23, "mean_states_per_eV_per_atom_in_ranges_from_the_fermi_level": {"−1.5 to 0 eV": 0.16, "−0.3 to 0 eV": 0.2, "0 to 0.3 eV": 0.28, "0 to 1.5 eV": 0.59}, "shares_at_the_fermi_level_percent": {"La 5d": 76, "As 4p": 10, "La 4f": 10, "Se 4p": 1, "the rest": 3}, "states_at_the_fermi_level_per_eV_per_atom_of_its_element": {"La 5d": 0.35, "La 4f": 0.045, "As 4s": 0.001, "As 4p": 0.059, "Se 4p": 0.03}}, "ground_state": {"method": "r²SCAN+rVV10", "program": "our DFT code", "energy_above_hull_meV_per_atom": 4, "magnetic_order": "none"}, "notes_on_the_results": {"notes": ["Part of La 5d lies far down, among the s bands, which pull its lower mark down to −8.5 eV, and can pull its centre too, which comes out at −2.91 eV, so neither is given as a value.", "Within 1.5 eV of the Fermi level the density of states, per eV and atom and averaged over about 0.1 eV, is highest (1.14) at the upper end of that range. Unaveraged, it is under 0.002, as in a gap or a very light band, from about −1.04 to −0.84 eV."]}, "run_times": {"this_property": ["Our DFT code, r²SCAN+rVV10 single point with density of states (10 atoms, 8×8×8 k-mesh, 15×15×15 k-mesh for the density of states): 85 s on 16 vCPUs (AMD EPYC)."]}}